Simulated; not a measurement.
{"formula": "HoCoC2", "space_group": "Amm2", "property": "electron–phonon coupling and superconductivity", "method": {"name": "Harmonic phonons and their coupling to the electrons by linear response in r²SCAN, without spin–orbit coupling, and then the isotropic Eliashberg equations, with an assumed μ* of 0.13, the conventional value (arXiv:cond-mat/9604124), which we take at the phonons' root mean square energy", "program": "our DFT code", "known_error": "In our tests on 39 superconductors it gave 0.3 to 5.5 times the measured transition temperature, and typically 1.3 times, on 20 its λ was typically 1.5 times the value inferred from experiment, and a few metals that hardly superconduct, or don't, got transitions of up to 12 K, but no crystal in those tests has 4f moments."}, "notes": ["The mesh of phonons stands for a supercell 11 Å wide. The electrons' smearing of 0.4 eV, with which the phonons were calculated, can hide a weak charge-density wave. For the sums over the Fermi surface, the phonons and their coupling were interpolated onto a much denser mesh.", "The 4f moments of Ho, which would break the pairs and could remove any transition, are left out.", "A transition temperature of zero means that none was found down to 0.1 K.", "The remaining notes are on the crystal's structure and ground state.", "Ho is calculated as trivalent, with its 4f electrons held in the core, so their moment and levels are left out. Its PAW file is pslibrary's, regenerated with an added f projector that was set by agreement with VASP."], "caution": "Some of these results are doubtful; see the notes after them.", "structure": {"cell": {"a": 3.529, "b": 4.461, "c": 5.944}, "sites": [["Ho", "2a", 0, 0, 0], ["Co", "2b", 0.5, 0, 0.3845], ["C", "4e", 0.5, 0.1542, 0.693]], "relaxed_in": "r²SCAN", "starting_structure": "a calculated one from the Materials Project"}, "values": {"electron_phonon_coupling_lambda": 0.27, "lambda_by_the_element_that_moves": {"Ho": 0.06, "Co": 0.1, "C": 0.11}, "three_lowest_branches_share_of_lambda_percent": 21, "most_strongly_coupled_share_of_the_zone_that_gives_half_of_lambda_percent": 21, "superconducting_temperature_without_4f_moments_K": 0.0, "superconducting_temperature_at_other_mu_star_without_4f_moments_K": {"0.10": 0, "0.16": 0}, "superconducting_temperature_anisotropic_without_4f_moments_K": 0.0, "sommerfeld_coefficient_with_phonon_enhancement_mJ_per_K2_per_mol_of_formula_units": 4.1, "states_of_both_spins_at_fermi_level_per_eV_per_atom": 0.34, "plasma_energy_eV": 2.2, "root_mean_square_fermi_speed_1e6_m_per_s": 0.25, "coupling_weighted_logarithmic_mean_phonon_energy_meV": 32, "coupling_weighted_root_mean_square_phonon_energy_meV": 47, "lambda_times_mean_square_phonon_energy_meV2": 580, "phonon_energy_below_which_half_of_lambda_lies_meV": 31, "highest_phonon_energy_meV": 160}, "ground_state": {"method": "r²SCAN", "program": "our DFT code", "energy_above_hull_meV_per_atom": 0, "magnetic_order_without_4f_moments": "none"}, "notes_on_the_results": {"notes": ["With an eighth of the points on the mesh for the Fermi surface, λ comes out within 1%. The full mesh's density of states is within 3% of the converged one. The phonons' own mesh wasn't refined. At q = (0, 0, 1), q = (0, 0.5, 0.5), q = (0.5, 0, 1) and q = (0.5, 0.5, 0.5) in the reciprocal axes of the cell that is given, where a distortion would double the primitive cell, the phonons are merely interpolated, so an instability there could be missed."]}, "run_times": {"this_property": ["Our DFT code, r²SCAN single point (4 atoms, 180 k-points): 6 s on 4 vCPUs (Intel Xeon).", "Our DFT code, r²SCAN relaxation (4 atoms, 900 k-points, 4 steps): 24 s on 4 vCPUs (Intel Xeon).", "Our DFT code, r²SCAN relaxation (4 atoms, 4,500 k-points, 3 steps): 21 s on 16 vCPUs (Intel Xeon).", "Our DFT code, r²SCAN DFPT electron–phonon coupling with its ground state, Boltzmann resistivity and Eliashberg equations (4 atoms, 972 k-points, 36-point q-mesh, 18,432-point fine k- and q-mesh): 7.4 min on 60 vCPUs (Intel Xeon).", "Together these used 7.6 vCPU-hours."]}}